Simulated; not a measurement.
{"formula": "Li3RuO4", "space_group": "P2/c", "property": "lattice thermal conductivity", "of": {"temperature_K": 600}, "method": {"name": "the phonons' Boltzmann equation with three-phonon, four-phonon and isotope scattering but none by spins, and wave-like tunnelling between branches, on forces from r²SCAN", "program": "The DFT code, phono3py 4.13 and FourPhonon 1.3, with our own scripts for the force constants", "known_error": "In our tests near 300 K, some in PBEsol, crystals that were too anharmonic for this method or had imaginary modes came out at 0.3 to 4 times the measured value."}, "notes": ["The forces are those of the antiferromagnetic state that was calculated, at 0 K. Heat that the spins carry is left out, and so is their scattering of phonons. That scattering would lower the lattice's part, above all where the spins are disordered. In our test at 300 K, MnF₂, MnO and MnTe, and NiO and Fe₂O₃ with a U, came out at 0.7 to 1.4 times their measured conductivities, but Cr₂O₃ at 3.4 times.", "An element's sites are numbered in the order in which the structure lists them.", "Wavevectors q are in the reciprocal axes of the conventional cell.", "The remaining notes are on the crystal's structure and ground state.", "r²SCAN can choose the wrong magnetic order, or give one to a crystal that really has none."], "caution": "Some of these results are doubtful; see the notes after them.", "values": {"conductivity_W_per_m_K": null}, "structure": {"cell": {"a": 5.085, "b": 5.857, "c": 5.077, "beta": 110.24}, "sites": [["Li", "2e", 0, 0.1051, 0.25], ["Li", "2e", 0, 0.6345, 0.25], ["Li", "2f", 0.5, 0.879, 0.25], ["Ru", "2f", 0.5, 0.3553, 0.25], ["O", "4g", 0.2574, 0.1377, 0.0198], ["O", "4g", 0.2748, 0.3893, 0.4939]], "relaxed_in": "r²SCAN", "starting_structure": "a measured one from the Crystallography Open Database"}, "ground_state": {"method": "r²SCAN", "program": "dft", "energy_above_hull_meV_per_atom": 0, "magnetic_order": "antiferromagnetic"}, "notes_on_the_results": {"notes": ["The conductivity isn't settled, since at 600 K the calculated widths of its phonons are on average 15.1% of their frequencies, counting none as over 100%, and we trust this perturbation theory only up to 8%. Without four-phonon scattering, whose calculated rates are unsure once they are so high, the mean width would be 4.3%. The fitted force constants give no imaginary phonon.", "The solution itself came to 2.04 W/(m K), as a mean over directions. That and the figures below may be far off, and count as no values. In our tests, crystals that were too anharmonic mostly came out at 0.4 to 0.9 times their measured conductivities, but CuI at 4 times. The force constants were fitted to the forces in 46 randomly displaced supercells, with Born charges found by perturbation theory with PBEsol+U, on the crystal as relaxed in that, with a U of 3.5 eV on Ru.", "By direction, the solution came to 1.90 W/(m K) along a, 1.94 along b and 2.23 along c.", "The heat capacity is 4.33 MJ/(m³ K). In displacements as large as classical thermal motion's, the cubic forces are 26% of the harmonic ones. The strongest bonds set that figure, which says little of a loosely held atom. Over all the modes, most of which carry little heat, the phonons' widths are on average 15.1% of their frequencies, and would be 4.3% without four-phonon scattering. Four-phonon collisions make 25% of the scattering of those that carry the heat.", "Half of the heat is carried by phonons below 74 cm⁻¹, and nine tenths below 525, in a spectrum that reaches 764. Half is carried by free paths of over 7.8 nm, in modes that hold 0.46% of the heat capacity. Half is carried by phonons that are faster than 4.0 km/s, and half by those that live longer than 1.6 ps. These medians follow whichever modes still carry the heat, so more scattering can raise them.", "By frequency, in steps of 100 cm⁻¹ from zero, the shares of the heat are 65, 16, 2, 4, 2, 5 and 4%, with 2% above 700. By branch, counted from the lowest at each wavevector, the first 6 carry 16, 40, 23, 1, 1 and 0%, and the other 42 together 19%.", "These are the 8 modes with the largest shares of the heat on this mesh of 567 wavevectors, each with its number of equivalent wavevectors, its frequency, speed and lifetime, and their joint share: branch 2 at q = (0, 1/7, 0), ×2, 35 cm⁻¹, 4.2 km/s, 15 ps, 4.2%; branch 2 at q = (0, 1/7, 1/9), ×4, 47 cm⁻¹, 4.2 km/s, 9.6 ps, 4.1%; branch 2 at q = (1/9, 0, −1/9), ×2, 38 cm⁻¹, 4.2 km/s, 17 ps, 4.1%; branch 3 at q = (1/9, 0, 0), ×2, 52 cm⁻¹, 6.5 km/s, 5.7 ps, 3.3%; branch 2 at q = (1/9, 1/7, 0), ×4, 48 cm⁻¹, 4.2 km/s, 7.5 ps, 3.3%; branch 1 at q = (1/9, 0, −1/9), ×2, 37 cm⁻¹, 4.7 km/s, 9.5 ps, 2.9%; branch 3 at q = (0, 0, 1/9), ×2, 56 cm⁻¹, 7.0 km/s, 4.3 ps, 2.8%; branch 3 at q = (0, 1/7, 0), ×2, 55 cm⁻¹, 6.5 km/s, 3.7 ps, 2.5%. The modes nearest Γ also stand for the longer waves that the mesh misses, so their shares, and those of the lowest frequencies, depend on the mesh. The four-phonon rates are sampled at random, so the lifetime and share of a mode that is scattered mostly that way can be far off.", "It would be 33% higher without four-phonon scattering, the same with one isotope of each element, and the same by relaxation times. Tunnelling between modes gives 36% of it, or 0.73 W/(m K), which is left out of the shares of the heat above. Our own correction for the longest sound waves, which phono3py's mesh samples poorly, gives 10% of the conductivity. In grains of 100 nm, whose walls scatter every phonon, it is 1.85 W/(m K), or 91% as much. That includes 0.73 W/(m K) of tunnelling, which was calculated again with the walls' scattering added to the modes' widths. Of the heat in those grains, tunnelling aside, half is carried below 84 cm⁻¹ and nine tenths below 550, and the lowest three branches carry 76%. With tunnelling, the conductivity within such a grain is 1.71 W/(m K) along a, 1.75 along b and 2.04 along c. Tunnelling isn't calculated again for the mean values without four-phonon scattering and with one isotope of each element, but is held at 0.73 W/(m K).", "By the fitted force constants, the lowest optical mode at Γ is 150 cm⁻¹, with 64% of its kinetic energy on Ru, 19% on Li (14% on Li2) and 17% on O (12% on O1); and the lowest mode of the waves that double the cell, at q = (0, 1/2, 0), is 84 cm⁻¹, with 65% of its kinetic energy on Ru and 31% on O (20% on O2 and 10% on O1). A mode can be low because its atoms are heavy, so these shares needn't show which atom is held most loosely.", "At 600 K its phonons are strongly damped. Heat then also shifts their frequencies, which is left out, and can change the value by a third or more. This cell is nearly made up of copies of a smaller one, whose branches it folds together, so tunnelling's share isn't settled. In our test, on structures that a learned potential relaxed and with its forces, practically pure MgO, Si and AlN in cells of 16 to 64 atoms got 11 to 25% less conductivity than in their own cells, and up to 22% of it counted as tunnelling, against under 1%.", "A separate calculation of its harmonic spectrum, by frozen waves, found no imaginary mode at its own wavevectors.", "The remaining notes are on the crystal's structure and ground state.", "Without a U, the gap in r²SCAN of a compound with moments on an open d shell can be several times too narrow.", "The ground state leaves out spin–orbit coupling, which is strong on Ru, and can change or remove the moments, and with them the order and any gap."]}, "run_times": {"this_property": ["Drawing of randomly displaced supercells: 3 s on 4 vCPUs (AMD EPYC).", "r²SCAN single point, 50 runs (spin-polarised): from 27 s (96 atoms, 12 k-points) to 99 s (160 atoms, 12 k-points) on 16 vCPUs (AMD EPYC), summing to 43 min.", "PBEsol+U single point (32 atoms, 36 k-points, spin-polarised): 12 s on 4 vCPUs (AMD EPYC).", "PBEsol+U single point (32 atoms, 144 k-points, spin-polarised): 19 s on 16 vCPUs (AMD EPYC).", "PBEsol+U relaxation (32 atoms, 36 k-points, spin-polarised, 7 steps): 13 s on 16 vCPUs (AMD EPYC).", "PBEsol+U single point with band energies, 3 runs (32 atoms, 144 k-points, spin-polarised): from 17 s (bands at 17 k-points) to 26 s (bands at 70 k-points) on 16 vCPUs (AMD EPYC), summing to 65 s.", "PBEsol+U DFPT permittivity and Born charges with their ground state (32 atoms, 60 k-points, further k-points of its own for the field's response, spin-polarised): 53 s on 16 vCPUs (AMD EPYC).", "phono3py and FourPhonon, phonon Boltzmann transport with three-phonon scattering and randomly sampled four-phonon processes, after a fit of force constants to given forces (16 atoms, 567 three-phonon q-points): 8.0 min on 16 vCPUs (AMD EPYC).", "Together these used 14 vCPU-hours."]}}